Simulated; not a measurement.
{"formula": "MgAu2Zn4", "space_group": "P4_2/mnm", "property": "relaxed structure and formation energy", "method": {"name": "r²SCAN", "program": "our DFT code", "known_error": "On alloys and other crystals with few anions or none in our tests, it missed measured formation enthalpies by 0.05 eV per atom and volumes by 1.5% on average. Its competing phases and elements may have used any of our builds. Put on one zero, their energies agreed within 0.13 meV per atom in nine of ten, but about one magnetic run in fifty ended in another state."}, "notes": ["The values with spin–orbit coupling rest on a further run, with no atom moved. All the others leave it out. In our tests on six compounds, our DFT code and VASP differed by 0.01 eV per atom on average in the coupling's effect on the formation energy.", "The hull is built from a list of measured and predicted phases of these elements, in the same method. Most of those were relaxed by a learned potential and then loosely by DFT, which in a few left the potential's cell as it was.", "In our tests the cohesive energies of 22 transition metals missed by 0.4 eV per atom on average, and a compound carries its elements' errors in proportion.", "The states at the Fermi level are averaged over about 0.1 eV.", "The formation energy is relative to hcp Mg, fcc Au and hcp Zn.", "Our list of phases has no other structure of this formula, so none was compared."], "structure": {"cell": {"a": 7.435, "c": 4.218}, "sites": [["Mg", "2a", 0, 0, 0], ["Au", "4f", 0.3221, 0.3221, 0], ["Zn", "8i", 0.129, 0.6163, 0]], "relaxed_in": "r²SCAN", "before_relaxation": {"source": "a calculated one from the Alexandria database", "space_group": "P4_2/mnm", "cell": {"a": 7.756, "c": 4.095}, "sites": [["Mg", "2a", 0, 0, 0], ["Au", "4f", 0.3269, 0.3269, 0], ["Zn", "8i", 0.1352, 0.6098, 0]]}}, "values": {"formation_energy_eV_per_atom": -0.259, "energy_above_hull_meV_per_atom": 24, "cohesive_energy_eV_per_atom": 2.32, "band_gap_eV": 0.0, "states_at_fermi_level_per_eV_per_atom": 0.22, "unenhanced_sommerfeld_coefficient_mJ_per_K2_per_mol_of_atoms": 0.53, "density_g_per_cm3": 9.68, "volume_Å3_per_atom": 16.66, "magnetic_order": "none", "formation_energy_with_spin_orbit_eV_per_atom": -0.272, "band_gap_with_spin_orbit_eV": 0.0, "states_at_fermi_level_with_spin_orbit_per_eV_per_atom": 0.23, "dimensions_of_bonding": 3, "is_polar": false, "nearest_neighbours_Å": {"Zn–Zn": 2.58, "Au–Zn": 2.62, "Mg–Au": 2.82}, "neighbours": {"Mg": "6 Au (4 at 2.82 and 2 at 3.39 Å) and 4 Zn at 3.01 Å", "Au": "6 Zn (2 at 2.62 and 4 at 2.63 Å) and 3 Mg (2 at 2.82 and 1 at 3.39 Å) [2 more Zn at 3.39 Å]", "Zn": "6 Zn (1 at 2.58, 1 at 2.68 and 4 at 2.79 Å), 3 Au (1 at 2.62 and 2 at 2.63 Å) and 1 Mg at 3.01 Å"}, "shortest_distances_of_other_pairs_Å": {"Au–Au": 3.74}, "lowest_mixture_of_other_formulas": [{"formula": "AuZn3", "space_group": "Pm-3n", "share_of_atoms": 0.571, "formation_energy_eV_per_atom": -0.18, "structure_is_from": "the Materials Project"}, {"formula": "MgAuZn", "space_group": "Cmcm", "share_of_atoms": 0.429, "formation_energy_eV_per_atom": -0.421, "structure_is_from": "Alexandria"}], "energy_above_that_mixture_meV_per_atom": 24}, "notes_on_the_results": {"notes": ["DFT reaches this structure both by itself and after a learned potential has taken the relaxation's first steps. No distortion of lower symmetry was looked for, except any that an order of spins or orbitals brings, so the crystal may be unstable against one.", "No lower state came from starting with parallel spins."]}, "run_times": {"relaxation_and_ground_state": ["The learned potential PET-MAD, first guess at the structure, which DFT may not use (14 atoms): 32 s on 4 vCPUs (AMD EPYC).", "Our DFT code, r²SCAN single point, 6 runs (14 atoms): from 11 s (160 k-points, light settings) to 24 s (384 k-points) on 4 vCPUs (AMD EPYC), summing to 1.8 min.", "Our DFT code, r²SCAN relaxation, 2 runs (14 atoms): 12 s (160 k-points, 7 steps) and 19 s (384 k-points, 5 steps) on 16 vCPUs (AMD EPYC).", "Our DFT code, r²SCAN relaxation (14 atoms, 72 k-points, 6 steps): 18 s on 4 vCPUs (AMD EPYC).", "Our DFT code, r²SCAN single point with band energies (14 atoms, 192 k-points, bands at 118 k-points): 13 s on 16 vCPUs (AMD EPYC).", "Our DFT code, r²SCAN single point with density of states (14 atoms, 108 k-points, 864-point k-mesh for the density of states): 12 s on 16 vCPUs (AMD EPYC).", "Our DFT code, r²SCAN+SOC single point with density of states (14 atoms, 108 k-points, 864-point k-mesh for the density of states): 35 s on 16 vCPUs (AMD EPYC).", "Together these used 35 vCPU-minutes."]}}